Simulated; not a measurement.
{"formula": "PrPtGa", "space_group": "Pnma", "property": "plasma frequency and Fermi velocity", "method": {"name": "r²SCAN", "program": "Our DFT code and BoltzTraP2 26.3.1", "known_error": "In our tests on 28 metals, its plasma frequencies missed the measured ones by 13% in the median and were mostly too high, most of all in the magnets Fe and FeSn, at 1.7 and 2.6 times the measured."}, "notes": ["BoltzTraP2 interpolated the bands from 959 irreducible k-points. The sums over the Fermi surface are at 300 K, without spin–orbit coupling. The plasma frequency is Drude's, unscreened. All electrons are taken to have one mean free path λ, which isn't calculated. Correlations that make electrons heavier are left out.", "The remaining notes are on the crystal's structure and ground state.", "Pr is calculated as trivalent, with its 4f electrons held in the core, so their moment and levels are left out. Its PAW file is pslibrary's, regenerated with an added f projector that was set by agreement with VASP.", "The ground state's values with spin–orbit coupling are our DFT code's without it, plus the changes that VASP finds in r²SCAN, since our DFT code can't add it with our PAW files that hold 4f electrons in the core."], "caution": "The crystal's structure or ground state is in some doubt; see the notes after the results.", "values": {"plasma_frequency_eV": 3.43, "rms_fermi_velocity_1e5_m_per_s": 4.15, "resistivity_times_mean_free_path_1e-16_ohm_m2": 18.8, "lowest_plasma_frequency_eV": 2.82, "highest_plasma_frequency_eV": 3.85, "resistivity_times_mean_free_path_along_best_axis_1e-16_ohm_m2": 15.2, "resistivity_times_mean_free_path_along_worst_axis_1e-16_ohm_m2": 27.4}, "structure": {"cell": {"a": 7.248, "b": 4.511, "c": 7.744}, "sites": [["Pr", "4c", 0.018, 0.25, 0.1973], ["Pt", "4c", 0.2881, 0.25, 0.9042], ["Ga", "4c", 0.1696, 0.25, 0.5771]], "relaxed_in": "r²SCAN", "starting_structure": "a calculated one from the Materials Project"}, "ground_state": {"method": "r²SCAN", "program": "our DFT code", "energy_above_hull_meV_per_atom": 0, "magnetic_order_without_4f_moments": "none"}, "notes_on_the_results": {"notes": ["The plasma frequency is 3.85 eV along b, 3.54 along a and 2.82 along c, with a root mean square of 3.43. On their own k-mesh, these sums have 0.55 states per eV and atom at the Fermi level.", "The resistivity times λ is 15.2 × 10⁻¹⁶ Ω m² along b, 17.6 along a and 27.4 along c, with a harmonic mean of 18.8.", "The remaining notes are on the crystal's structure and ground state.", "Learned potentials relaxed some other structures of this formula and put them higher, and DFT didn't calculate them, so one may still be lower."]}, "run_times": {"this_property": ["Our DFT code, r²SCAN single point with band energies, 7 runs (12 atoms, 200 k-points): from 11 s (bands at 63 k-points) to 46 s (bands at 959 k-points) on 16 vCPUs (AMD EPYC), summing to 2.7 min.", "BoltzTraP2, band interpolation and Boltzmann transport, 4 runs (12 atoms, 8 bands): from 4 s (63 irreducible k-points) to 9 s (959 irreducible k-points) on 4 vCPUs (AMD EPYC), summing to 22 s.", "Together these used 44 vCPU-minutes."]}}